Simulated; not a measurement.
{"step": "CHC* → CH* + C*", "face": "Al₃Sc(111)", "about": "Part of a network of reactions for the thermal atomic layer deposition of Al3Sc on itself. The slab was cut from the crystal at rev-vdW-DF2's lattice (a = 4.094 Å), and is 7.3 Å thick, with its lowest 50% of atoms held and Al and Sc outermost. In rev-vdW-DF2 it had the lowest surface energy of 9 endings of 5 low-index faces that aren't polar, each in its smallest cell, at chemical potentials midway between those of the film's equilibria with its two neighbouring solids. In rev-vdW-DF2's tests of this slab with Cl, CO and an adatom, a finer k-mesh than the energies' moved an energy of adsorption by up to 0.03 eV (2.3%), a wider cell (where the site was the same) by 0.04 eV (2.8%), and more held layers by 0.11 eV (7.6%), where the percentages are of those energies' mean size.", "method": "Plane-wave PAW DFT in our DFT code. rev-vdW-DF2 made the structures and vibrations, from starts that learned potentials proposed, and r²SCAN+rVV10, optB88-vdW and RPBE are single points on those structures. optB88-vdW is close kin to rev-vdW-DF2, so their agreement shows little, and RPBE has no dispersion, so it binds large fragments too weakly. A star marks what is adsorbed. Each fragment is alone in its cell on a clean face, where a film that grows is crowded and rough. Energies are electronic, with no zero-point energy unless they say so. The slab is Al48Sc16, with its lowest 32 atoms held, in a cell of 1.16 nm² by 22.5 Å, with a dipole correction. Its k-mesh is 2×2 shifted for structures and 3×3 shifted for energies, which are extrapolated from a Gaussian smearing of 0.2 eV. Each energy had a search for lower electronic states. rev-vdW-DF2's also tested for a magnet, and the other methods have spin only where it found one. Wavenumbers are with the slab held still, so by the reduced mass the stretch of a bond to one of its atoms is too low, by up to about half where that atom is much the lighter. Reactants and products are each at their lowest found, and apart, from runs that aren't among those timed here. Atoms count as bonded within 1.22 times the sum of their covalent radii plus 0.1 Å, and hollows of different stacking aren't told apart.", "search": "The learned potential PET-MAD began 18 scans and 40 guesses with the bonds half made, and refined the lowest, which it also tried at 24 other places. Another learned potential climbed from 32 copies of the lowest tops. DFT tried 2 of the lowest paths, and a lower one may exist. Moves between sites and conformers are taken to be faster than the step. One calculator jumped between all these structures, which is the likely cause of any warning on its trajectory's energy.", "known_errors": ["Against 15 barriers of small molecules on Ru, Rh, Ir and NiAl, derived from measurements (three are those of functionals that match molecular beams, one of them RPBE), the mean absolute error was 0.41 eV (46% of the mean size) in rev-vdW-DF2, 0.50 (55%) in r²SCAN+rVV10, 0.35 (39%) in optB88-vdW and 0.16 (18%) in RPBE. On average rev-vdW-DF2 put the 7 from the gas 0.56 eV (77%) too low, the 5 splittings on the surface 0.29 eV (31%) too low and the 3 recombinations 0.28 eV (22%) too high. In rev-vdW-DF2, 29 differences between them of over 0.2 eV (0.87 on average) were 58% off, and 86% had the right sign. So rev-vdW-DF2 missed our pass mark (0.2 eV and 25%, with differences under 50% off and 85% right in sign). RPBE met it. Trends between faces are barely tested. No measured case had a halogen, a precursor or a large ligand, or was on Mo or a silicide.", "A random 162 steps were searched again on PET-MAD alone, about three times as hard and from another seed. In rev-vdW-DF2 its top was over 0.1 eV lower (about 14% of a typical barrier) in 24, and that much higher in 11. Only 10 of the lower ones were converged saddles that lead to the products, and those were at most 0.5 eV lower.", "As a test of the program alone, VASP made r²SCAN+rVV10 single points on the same structures for 1099 steps of smaller fragments without spin. Its barriers differed from our DFT code's by a mean 0.004 eV (0.6% of their mean size), and by at most 0.03."], "outcome": "The top is a saddle that was converged on DFT's forces, with a negative curvature along its mode. DFT relaxations from its two sides gave the structures before and after it. Those could stop at 0.05 eV/Å, so either may be a shelf and no true minimum.", "top_above_the_reactants_eV": {"rev-vdW-DF2": 1.13, "r²SCAN+rVV10": 1.29, "optB88-vdW": 1.06, "RPBE": 1.23, "range": "0.23 eV, 20% of their mean size (0.23 eV without RPBE)"}, "reaction_energy_eV": {"rev-vdW-DF2": -0.34, "r²SCAN+rVV10": -0.32, "optB88-vdW": -0.41, "RPBE": -0.14, "range": "0.27 eV, 89% of their mean size (0.09 eV without RPBE)", "signs": "agree"}, "rates": {"about": "By transition-state theory, at kT/h over the highest in free energy of the top and the two sides, with no tunnelling, diffusion or count of equivalent paths. Where two fragments meet, a constant is per site, and is to be multiplied by both coverages. The adsorbate's atoms vibrate harmonically on a rigid slab, with imaginary modes and those under 50 cm⁻¹ raised to that, which understates the entropy of what is loosely bound.", "°C": [200, 300, 400], "forward": {"rev-vdW-DF2_zero_point_change_to_the_top_eV": -0.07, "rev-vdW-DF2_prefactor_over_the_top_at_300_°C_per_s": "1.0e+13", "log10_rate_constant_per_s": {"rev-vdW-DF2": [1.6, 3.7, 5.1], "r²SCAN+rVV10": [-0.1, 2.2, 3.9], "optB88-vdW": [2.4, 4.3, 5.7], "RPBE": [0.5, 2.8, 4.3], "range": [2.5, 2.1, 1.8], "range_without_RPBE": [2.5, 2.1, 1.8]}}, "backward": {"rev-vdW-DF2_zero_point_change_to_the_top_eV": -0.02, "rev-vdW-DF2_prefactor_over_the_top_at_300_°C_per_s": "9.3e+12", "log10_rate_constant_per_s": {"rev-vdW-DF2": [-2.5, 0.3, 2.2], "r²SCAN+rVV10": [-4.0, -1.0, 1.1], "optB88-vdW": [-2.5, 0.2, 2.2], "RPBE": [-1.4, 1.1, 2.9], "range": [2.6, 2.1, 1.8], "range_without_RPBE": [1.5, 1.3, 1.1]}}}, "in_rev-vdW-DF2": {"apart": {"CHC*": "C to 3 Al and 1 Sc; C to 2 Al and 1 Sc", "CH*": "C to 3 Al and 1 Sc", "C*": "C to 4 Al and 2 Sc"}, "along_the_path": {"before": {"eV_against_the_top_on_the_structures_mesh": -1.08, "parting_C1–C2_Å": 1.5, "bonded": "C to 3 Al and 1 Sc; C to 2 Al and 1 Sc"}, "top": {"eV_against_the_top_on_the_structures_mesh": 0.0, "parting_C1–C2_Å": 2.4, "bonded": "C to 3 Al and 2 Sc; C to 2 Al and 1 Sc"}, "after": {"eV_against_the_top_on_the_structures_mesh": -0.94, "parting_C1–C2_Å": 3.56, "bonded": "C to 3 Al and 2 Sc; C to 2 Al and 1 Sc"}}, "at_the_top": {"bonds_to_the_slab_Å": {"C1–Al(s)": [1.91, 1.93, 2.2], "C1–Sc(s)": [2.34, 2.35], "C2–Al(s)": [1.98, 2.07], "C2–Sc(s)": [2.18]}, "own_bonds_Å": {"C2–H3": 1.1}, "bader_charge_e": -3.81, "bader_charges_e": {"C1": -2.32, "C2": -1.53, "H3": 0.04}, "work_function_eV": {"clean": 4.43, "with_it": 4.34}, "d_band_centre_of_the_bonded_atoms_when_clean_eV": 1.94, "largest_move_of_a_slab_atom_Å": 0.46, "wavenumbers_cm-1": "219i 286 353 451 461 566 719 761 2994", "structure_Å": "C1 0.00 0.00 -0.12; C2 1.97 -0.43 1.18; H3 1.69 -0.34 2.25; Sc(s) 0.55 0.29 -2.38; Sc(s) -2.01 -1.18 -0.19; Al(s) 0.78 -1.75 0.13; Al(s) -1.11 1.55 -0.02; Al(s) 1.82 1.21 0.09; Sc(s) 3.52 -1.31 -0.07"}}, "doubts": ["Some of these results are doubtful; see the notes after them."], "notes_on_the_results": {"doubts": ["C* has an atom of C sunk below the slab's outer ones, and lies 0.60 eV in rev-vdW-DF2 under its lowest pose without that. Sites under a face weren't sought, so another face's or fragment's may have been missed."]}, "run_times": ["a search for a fragment's poses with the learned potential PET-MAD (67 atoms): 153 s on 16 vCPUs (AMD EPYC).", "a search for a step's saddles with the learned potential PET-MAD (67 atoms): 461 s on 16 vCPUs (Intel Xeon).", "rev-vdW-DF2 search for a saddle and its ends in our DFT code, with the learned potential PET-MAD choosing the steps (67 atoms): 547 s on 16 vCPUs (AMD EPYC).", "rev-vdW-DF2 relaxation of a slab in our DFT code (64 atoms): 17 s on 16 vCPUs (AMD EPYC).", "rev-vdW-DF2 single point on a slab in our DFT code, with a search for lower electronic states, 3 runs (64 to 67 atoms): 12 to 175 s each on 16 vCPUs (AMD EPYC).", "r²SCAN+rVV10 single point on a slab in our DFT code, with a search for lower electronic states, 2 runs (64 to 67 atoms): 69 to 96 s each on 16 vCPUs (AMD EPYC, Intel Xeon).", "optB88-vdW single point on a slab in our DFT code, with a search for lower electronic states, 2 runs (64 to 67 atoms): 28 to 29 s each on 16 vCPUs (AMD EPYC).", "RPBE single point on a slab in our DFT code, with a search for lower electronic states, 2 runs (64 to 67 atoms): 25 to 26 s each on 16 vCPUs (AMD EPYC).", "searches for saddles and their ends with a learned potential, and not DFT (67 atoms): 19 s on one shared H100.", "rev-vdW-DF2 force constants of an adsorbate by finite differences in our DFT code (67 atoms): 195 s on 16 vCPUs (AMD EPYC)."]}